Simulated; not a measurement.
{"formula": "Mn3Sb", "space_group": "Pm-3m", "property": "shifts of the vibrations at Γ with pressure", "method": {"name": "harmonic modes at Γ, from force constants by displacements in r²SCAN, in cells with 2% less and more volume, with the shape and atoms relaxed, in the same magnetic order", "program": "The DFT code, with our own scripts for the modes and their slopes", "known_error": "In our only test on a metal, Sb, the slope was nearly twice the measured one, while in 14 insulators without moments, half of 62 measured slopes, all under 10 cm⁻¹ per GPa, were met within 0.4."}, "notes": ["A Grüneisen parameter is −d ln ν/d ln V, and a slope is that times the frequency over the bulk modulus, both at zero pressure and 0 K.", "In our tests, two codes' Grüneisen parameters differed by up to 0.15 for lines above 170 cm⁻¹, and mostly by up to 0.4 for those from 90 to 150, and none under 90 was compared. For a line near 90 cm⁻¹ that pressure softens fast, they were −5.9 and −4.4.", "In our tests on 20 non-magnetic metals in r²SCAN, 1.5 times the k-points along each axis changed the highest line's Grüneisen parameter by 3% or less in 18, and by 10 and 14% in the other two.", "The magnetic order lowers the symmetry, and so splits some lines. Their means are given.", "The k-points can move a metal's low modes far: in our tests a denser mesh raised one by half in one metal, and made a large imaginary one real in another.", "The values leave out spin–orbit coupling.", "The remaining notes are on the crystal's structure and ground state.", "r²SCAN can give a metal moments that are too large, or that the real one lacks, and can choose the wrong order.", "r²SCAN's large moments on Mn made several metals' volumes over 5% too large in our tests."], "caution": "Some of these results are doubtful; see the notes after them.", "values": {"highest_mode_slope_cm-1_per_GPa": 5.9, "highest_mode_gruneisen_parameter": 1.86, "least_gruneisen_parameter_of_modes_from_50_cm-1": 1.7, "modes": [{"frequency_cm-1": 142, "symmetry": "T1u", "allowed_in": "infrared", "gruneisen_parameter": 1.7, "slope_cm-1_per_GPa": 3.5, "kinetic_energy_and_motion": "Mn 63%, Sb 37%"}, {"frequency_cm-1": 172, "symmetry": "T2u", "allowed_in": "neither Raman nor infrared", "gruneisen_parameter": 1.84, "slope_cm-1_per_GPa": 4.6, "kinetic_energy_and_motion": "Mn 100%"}, {"frequency_cm-1": 222, "symmetry": "T1u", "allowed_in": "infrared", "gruneisen_parameter": 1.86, "slope_cm-1_per_GPa": 5.9, "kinetic_energy_and_motion": "Mn 80%, Sb 20%; stretches Mn–Sb"}], "bulk_modulus_GPa": 69}, "structure": {"cell": {"a": 4.022}, "sites": [["Mn", "3c", 0, 0.5, 0.5], ["Sb", "1a", 0, 0, 0]], "relaxed_in": "r²SCAN", "starting_structure": "a calculated one from the Materials Project"}, "ground_state": {"method": "r²SCAN", "program": "dft", "energy_above_hull_meV_per_atom": 57, "magnetic_order": "ferrimagnetic"}, "notes_on_the_results": {"notes": ["If it's really a metal, free electrons largely hide the infrared lines.", "A separate calculation of its harmonic spectrum, by frozen waves, found no imaginary mode at its own wavevectors.", "The remaining notes are on the crystal's structure and ground state.", "The crystal lies 57 meV per atom above another structure of this formula, one built by analogy with a form of Mn₃As, in space group Cmcm.", "A non-collinear magnetic order, of which none was calculated, is likely to be lower.", "In its magnetic order, a distortion strains the crystal by up to 1.5%, which is averaged out in the structure that is given."]}, "run_times": {"this_property": ["r²SCAN relaxation in a fixed cell, 7 runs (4 atoms, 3,168 k-points, spin-polarised, 1 step): 8 to 16 s each on 16 vCPUs (AMD EPYC), summing to 74 s.", "r²SCAN finite-difference Γ-point phonons with their ground state, 3 runs (4 atoms, 3,136 k-points, spin-polarised): 2.8 to 3.2 min each on 16 vCPUs (AMD EPYC), summing to 9.0 min.", "Together these used 2.7 vCPU-hours."]}}